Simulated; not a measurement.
{"formula": "MgZnSe2", "space_group": "R3m", "property": "surface energy and band edges", "of": {"face": "(1 1 -2 0)", "termination": "MgZnSe2, with MgZnSe2 at 2.04 Å beneath it as cut"}, "method": {"name": "r²SCAN+rVV10 on a slab, with HSE06 for the band edges that are marked so", "program": "dft", "known_error": "In our tests on ten faces, ionisation energies were on average 0.4 eV off in HSE06 and 0.8 in r²SCAN, and up to 1.1 and 1.7 too low (MgO), and seven faces' affinities 0.3 and 0.4 eV off on average, and up to 0.9 and 1.2; the surface energy is untested."}, "notes": ["The cut breaks 4.2 Mg–Se (2.53 Å) and 4.2 Zn–Se (2.48 Å) bonds per nm², for the two new faces together.", "The slab is bare and stoichiometric. A learned potential (PET-OMat) chose its cut and starting positions, from which r²SCAN+rVV10 relaxed it, with its middle held. A reconstruction may have been missed.", "The remaining notes are on the crystal's structure and ground state.", "The gap in r²SCAN+rVV10 is typically 20 to 30% too narrow, by our tests."], "caution": "The crystal's structure or ground state is in some doubt; see the notes after the results.", "structure": {"cell": {"a": 4.084, "c": 20.106}, "sites": [["Mg", "3a", 0, 0, 0], ["Zn", "3a", 0, 0, 0.5001], ["Se", "3a", 0, 0, 0.1279], ["Se", "3a", 0, 0, 0.6216]], "relaxed_in": "r²SCAN+rVV10", "starting_structure": "a calculated one from the Alexandria database", "slab": {"atoms": 40, "thickness_A": 20.4, "surface_cell": {"a": 7.07, "b": 7.1, "gamma": 70.6}}}, "values": {"surface_energy_J_per_m2": 0.57, "ionisation_energy_eV": 6.18, "electron_affinity_eV": 3.95, "ionisation_energy_hse06_eV": 6.51, "electron_affinity_hse06_eV": 3.74, "gap_at_face_eV": 2.23, "tensile_surface_stress_averaged_over_directions_N_per_m": 0.3, "outer_atoms_move_out_from_slab_middle_A": {"Mg": -0.3, "Se": {"least": 0.04, "greatest": 0.27}, "Zn": -0.55}}, "ground_state": {"method": "r²SCAN+rVV10", "program": "dft", "energy_above_hull_meV_per_atom": 32, "magnetic_order": "none"}, "notes_on_the_results": {"notes": ["The remaining notes are on the crystal's structure and ground state.", "Another structure of this formula, one from Alexandria in space group Pna2_1, lies 8 meV per atom below the crystal."]}, "run_times": {"this_property": ["The learned potential PET-OMat, first guess at the structure, which DFT may not use (4 atoms): 12 s on 4 vCPUs (Intel Xeon).", "The learned potential PET-OMat, screening and relaxations of candidate slabs, 4 runs (at most 128 atoms): from 29 s (1 face) to 2.5 min (12 faces) on 16 vCPUs, summing to 5.3 min.", "r²SCAN+rVV10 relaxation in a fixed cell, 6 runs (cell with vacuum): from 19 s (40 atoms, 4 k-points, 5 steps) to 1.8 min (56 atoms, 4 k-points, 8 steps) on 16 vCPUs, summing to 5.3 min.", "r²SCAN+rVV10 single point, 13 runs (cell with vacuum): from 10 s (40 atoms, 4 k-points) to 2.7 min (32 atoms, 84 k-points) on 16 vCPUs, summing to 11 min.", "r²SCAN+rVV10 single point, 7 runs: from 11 s (4 atoms, 120 k-points) to 3.0 min (4 atoms, 2,100 k-points) on 4 vCPUs (Intel Xeon), summing to 6.1 min.", "r²SCAN+rVV10 single point with band energies, 3 runs (cell with vacuum): from 63 s (40 atoms, 9 k-points, bands at 20 k-points) to 80 s (56 atoms, 9 k-points, bands at 20 k-points) on 16 vCPUs, summing to 3.5 min.", "r²SCAN+rVV10 single point with band energies, 2 runs (4 atoms, bands at 1 k-point): 5 s (64 k-points) and 6 s (108 k-points) on 4 vCPUs (Intel Xeon).", "HSE06 single point, 4 runs: from 18 s (4 atoms, 108 k-points) to 2.1 min (40 atoms, 4 k-points, cell with vacuum) on 16 vCPUs, summing to 5.0 min.", "Together these used 8.6 vCPU-hours.", "These runs were for 5 cuts of its faces together."]}}